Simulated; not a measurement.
{"formula": "AuGa2", "space_group": "Fm-3m", "property": "relaxed structure and ground state", "method": {"name": "revPBE+D3", "program": "dft", "in_general": "The crystal is relaxed with density functional theory in a plane-wave PAW code, using revPBE+D3, with spin. That is revPBE, a GGA functional, with the D3(BJ) correction for dispersion forces. DFT starts from a learned potential's guess (PET-MAD or PET-OMat) where that lies near the starting structure, and from the starting structure too where the guess goes far. A few collinear magnetic orders are tried wherever a moment survives, and the relaxation keeps the starting symmetry unless such an order lowers it. All this is at 0 K, for perfectly ordered crystals, without zero-point energy, spin–orbit coupling or a Hubbard U."}, "values": {"volume_Å3_per_atom": 18.74, "density_g_per_cm3": 9.94, "formation_energy_eV_per_atom": -0.185, "band_gap_eV": 0.0, "magnetic_order": "none"}, "structure": {"cell": {"a": 6.081}, "sites": [["Au", "4a", 0, 0, 0], ["Ga", "8c", 0.25, 0.25, 0.25]], "relaxed_in": "revPBE+D3", "starting_structure": "a measured one from the Crystallography Open Database", "before_relaxation": {"space_group": "Fm-3m", "cell": {"a": 6.063}, "sites": [["Au", "4a", 0, 0, 0], ["Ga", "8c", 0.25, 0.25, 0.25]]}}, "measured": ["Measured at an unlisted temperature: a = 6.063 Å (Wyckoff, Crystal Structures, volume 1, 1963; COD 9009000). The relaxed volume is 0.9% larger."], "notes_on_the_results": {"notes": ["Relaxed AuGa₂: space group Fm-3m, 3 atoms in the primitive cell, 18.74 Å³ per atom, 9.94 g/cm³", "Neighbours: Au has 8 Ga at 2.63 Å [cube]. Ga has 4 Au at 2.63 Å and 6 Ga at 3.04 Å.", "Formation energy: −0.185 eV per atom, from fcc Au (space group Fm-3m) and α-Ga (space group Cmce).", "Magnetism: no moments. No lower state came from starting with parallel spins.", "Band gap (revPBE+D3): none, so it is a metal. The density of states at the Fermi level, averaged over about 0.1 eV, is 0.30 per eV per atom."]}, "run_times": {"this_calculation": ["revPBE+D3 single point, 4 runs (3 atoms): from 2 s (8×8×8 k-mesh, light settings) to 5 s (8×8×8 k-mesh, spin-polarised, light settings) on 4 vCPUs (AMD EPYC), summing to 14 s.", "revPBE+D3 relaxation, 2 runs (3 atoms): 4 s (9×9×9 k-mesh, 4 steps) and 6 s (16×16×16 k-mesh, 5 steps) on 4 vCPUs (AMD EPYC).", "revPBE+D3 single point with band energies (3 atoms, 9×9×9 k-mesh, bands at 132 k-points): 3 s on 4 vCPUs (AMD EPYC).", "s-dftd3, D3 dispersion energies at several volumes (3 atoms): 1 s on 4 vCPUs (AMD EPYC).", "Together these used 1.9 vCPU-minutes."]}}